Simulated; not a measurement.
{"formula": "HoPd2Ge2", "space_group": "I4/mmm", "property": "vacancy", "of": {"defect": "Ho vacancy", "charge": 0}, "method": {"name": "r²SCAN supercell, relaxed in a fixed cell", "program": "our DFT code", "known_error": "In 25 pure metals the vacancy's energy was 0.3 eV from the measured one on average and up to 1.1 eV off; no alloy or metallic compound was checked, and of magnetic compounds only two oxides, whose O vacancies were 0.3 and 0.9 eV too high."}, "notes": ["It is in a supercell of 50 atoms that repeats every 9.4 Å.", "The 4f electrons of Ho are held in the core, so their moments are left out, and their number can't change beside a vacancy.", "In the compound the chemical potential of Ho is at most its element's, and wherever it is lower, the vacancy costs less by as much.", "The remaining notes are on the crystal's structure and ground state.", "Ho is calculated as trivalent, with its 4f electrons held in the core, so their moment and levels are left out. Its PAW file is pslibrary's, regenerated with an added f projector that was set by agreement with VASP."], "values": {"formation_energy_with_its_atom_put_in_its_element_eV": 4.11, "the_same_with_no_atom_moved_eV": 4.17, "element_as": "hcp Ho (space group P6_3/mmc; taken without spin, though weak 5d moments would lower that metal by about 20 meV per atom in r²SCAN with 4f frozen)", "change_of_net_moment_without_4f_moments_muB": 0.0}, "structure": {"cell": {"a": 4.211, "c": 10.149}, "sites": [["Ho", "2a", 0, 0, 0], ["Pd", "4d", 0, 0.5, 0.25], ["Ge", "4e", 0, 0, 0.3816]], "relaxed_in": "r²SCAN", "starting_structure": "a measured one from the Crystallography Open Database"}, "ground_state": {"method": "r²SCAN", "program": "our DFT code", "energy_above_hull_meV_per_atom": 0, "magnetic_order_without_4f_moments": "none"}, "notes_on_the_results": {"notes": ["Relaxing moves the nearest atoms: 8 Ge by 0.03 Å inwards; 8 Pd by 0.04 Å outwards.", "A learned potential (PET-OMat) gave DFT its first guess, and found no other low minimum by pushing the atoms around this vacancy."]}, "run_times": {"this_property": ["The learned potential PET-OMat, relaxations of a supercell with a vacancy (49 atoms, 1 defect position): 30 s on 16 vCPUs (Intel Xeon).", "Our DFT code, r²SCAN relaxation in a fixed cell, 2 runs (18 k-points, 4 steps): 36 s (49 atoms) and 61 s (50 atoms) on 16 vCPUs (AMD EPYC).", "Our DFT code, r²SCAN single point, 5 runs: from 26 s (49 atoms, 18 k-points) to 3.1 min (49 atoms, 175 k-points) on 16 vCPUs, summing to 5.8 min.", "Our DFT code, r²SCAN single point (5 atoms, 180 k-points): 11 s on 4 vCPUs (AMD EPYC).", "Together these used 2.1 vCPU-hours.", "Its runs, timed or not, include those on the perfect crystal, but not any shared ones behind its element's energy."]}}